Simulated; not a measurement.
{"formula": "Cu3PS4", "space_group": "Pmn2_1", "property": "the band gap in LAK, TASK, mTASK or HLE17, semilocal stand-ins for a hybrid", "method": {"name": "a meta-GGA made for gaps, starting from the crystal as relaxed in r²SCAN", "program": "VASP 6.6.1", "settings": {"functional": "TASK"}, "run_in": "TASK", "in_general": "Each meta-GGA is self-consistent on the ground state's structure and magnetic order, without spin–orbit coupling. Against measured gaps, our mean signed errors for s–p semiconductors and for insulators over 4.5 eV were: TASK +0.1 and −0.5 eV, mTASK +0.4 and +0.5, LAK −0.2 and −2.4, HLE17 −0.3 and −1.7, and r²SCAN −0.6 and −2.5. All were low for oxides with empty d shells, and TASK averaged −0.7 in oxides and fluorides. VASP gives the levels, and our own scripts find the band edges. Any check in GPAW calls Libxc through a wrapper of our own for LAK and HLE17, and makes some of its PAW files afresh."}, "structure": {"cell": {"a": 7.22, "b": 6.291, "c": 6.038}, "sites": [["Cu", "2a", 0, 0.1514, 0], ["Cu", "4b", 0.2471, 0.3248, 0.4924], ["P", "2a", 0, 0.8256, 0.5027], ["S", "2a", 0, 0.1355, 0.6231], ["S", "2a", 0, 0.8213, 0.158], ["S", "4b", 0.2372, 0.668, 0.6183]], "relaxed_in": "r²SCAN", "starting_structure": "a measured one from the Crystallography Open Database"}, "values": {"band_gap_in_TASK_in_eV": 1.74, "excess_of_the_least_direct_gap_over_the_band_gap_in_TASK_in_eV": 0.15}, "notes_on_the_results": {"notes": ["Band gap in TASK, by VASP, on the structure that r²SCAN gave: 1.74 eV, indirect, from the zone-boundary point k = (0, 0.5, 0) to a point near k = (0, 0, 0.4). The least direct gap is 1.89 eV, at a point near k = (0, 0.5, 0.14). Here k is in the reciprocal axes of the conventional cell.", "Band gap in r²SCAN itself, by our DFT code in the ground state: 1.39 eV, indirect, from the zone-boundary point k = (0, 0.5, 0) to a point near k = (0, 0, 0.4)."]}, "run_times": {"this_calculation": ["VASP, TASK ground state and band-edge search (16 atoms, 36 k-points): 9.2 min on 16 vCPUs (AMD EPYC)."]}}